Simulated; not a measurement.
{"formula": "La2Ni9Sb", "space_group": "Cmmm", "property": "magnetic ordering temperature, exchange couplings and magnons", "method": {"name": "r²SCAN linear response, with a classical Monte Carlo", "program": "The DFT code and UppASD 6.0.2"}, "notes": ["The spins are turned slightly, with all the electrons free to relax, and the energy is mapped on E = −Σ J e·e over pairs of unit vectors, so a positive J favours parallel spins.", "The Curie–Weiss temperature is much rougher than an ordering temperature, and can have the wrong sign where couplings compete.", "A coupling's neighbours are the number of such pairs that an atom of its first site has, on average.", "An element's sites are numbered as they come in the structure.", "The values leave out spin–orbit coupling."], "caution": "Some of these results are doubtful; see the notes after them.", "values": {"curie_temperature_K": 44, "mean_field_temperature_K": 60, "curie_weiss_temperature_K": 60, "model_keeps_the_order": true, "magnon_bandwidth_meV": 34, "mean_spins_with_what_they_induce_μB": {"Ni1": 1.24}, "chief_couplings": [{"pair": "Ni1–Ni1", "distance_Å": 5.04, "neighbours": 2, "J_meV": 2.49}, {"pair": "Ni1–Ni1", "distance_Å": 5.04, "neighbours": 4, "J_meV": 1.51}, {"pair": "Ni1–Ni1", "distance_Å": 8.09, "neighbours": 2, "J_meV": -0.32}, {"pair": "Ni1–Ni1", "distance_Å": 8.72, "neighbours": 2, "J_meV": -0.2}, {"pair": "Ni1–Ni1", "distance_Å": 8.74, "neighbours": 4, "J_meV": 0.5}, {"pair": "Ni1–Ni1", "distance_Å": 10.07, "neighbours": 4, "J_meV": -0.35}, {"pair": "Ni1–Ni1", "distance_Å": 10.1, "neighbours": 2, "J_meV": 0.74}, {"pair": "Ni1–Ni1", "distance_Å": 11.91, "neighbours": 8, "J_meV": 0.17}]}, "structure": {"cell": {"a": 5.05, "b": 8.715, "c": 8.091}, "sites": [["La", "4k", 0, 0, 0.2308], ["Ni", "2b", 0.5, 0, 0], ["Ni", "4e", 0.25, 0.25, 0], ["Ni", "4f", 0.25, 0.25, 0.5], ["Ni", "8n", 0, 0.3242, 0.2418], ["Sb", "2c", 0.5, 0, 0.5]], "relaxed_in": "r²SCAN", "starting_structure": "a calculated one, made by putting other elements into a structure from the Materials Project or the Crystallography Open Database and relaxing it with the learned potential PET-OMat"}, "ground_state": {"method": "r²SCAN", "program": "dft", "energy_above_hull_meV_per_atom": 70, "magnetic_order": "ferromagnetic", "kind_of_order_is_decided_in_this_method": false}, "notes_on_the_results": {"notes": ["In this calculation it is a metal. The moments on Ni2 (0.24 μB) and Ni4 (0.12 μB) count as induced, and not as spins. Induced moments are by Hirshfeld's partitioning.", "All of one atom's couplings add up to: Ni1 +15.4 meV. The model fades them out between 12 and 24 Å, and each sum is of the faded ones, though the chief couplings are given whole.", "In the model this order is stable against every small turn, so no spiral, canting or other order lies lower.", "The magnons are from linear spin-wave theory without anisotropy, and the stiffness D of ħω = Dq² is 143 meV Å², the geometric mean of three principal values that run from 56 to 620. That is an exchange stiffness A of 0.40 pJ/m. But the long waves depend too much on distant couplings for that to be given as a value. The higher magnons would be broadened by the electrons' spin flips.", "The response is on a k-mesh of 600 points, with a smearing of 0.1 eV.", "A metal's distant couplings converge slowly. In our test on 142 metals of up to 16 atoms, by the force theorem, a k-mesh 1.5 times as fine, with the couplings faded out by 36 Å, changed the mean-field temperature by a median 1%. It changed those stiffnesses and magnon speeds that we would give as values by a median 3%, and one in ten by over 14%, and it reversed the order's stability against small turns in 9 of the metals.", "The remaining notes are on the crystal's structure and ground state.", "The magnetic order is undecided, since the lowest states are too close to rank with confidence. DFT often gives a metal weak moments that the real one lacks, so this one's may not be real."]}, "run_times": {"this_property": ["r²SCAN single point (12 atoms, 96 k-points, spin-polarised, light settings): 25 s on 4 vCPUs (Intel Xeon).", "r²SCAN single point with exchange couplings (12 atoms, 600 k-points, spin-polarised): 5.9 min on 16 vCPUs (Intel Xeon).", "UppASD, classical Heisenberg Monte Carlo temperature scan with the model's ground state and spin waves (1 spin and 158 couplings per cell, supercells of some thousands of spins): 4.3 min on 2 vCPUs (AMD EPYC).", "Together these used 1.7 vCPU-hours."]}}